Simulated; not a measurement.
{"material": "amorphous Ge₄₉Sb₁₅S₃₆", "family": "infrared chalcogenide glasses", "design": {"base": "Ge", "second": "Sb", "second_percent": 15, "third": "S", "third_percent": 36, "fourth": null, "fourth_percent": 0}, "nominal_atomic_percent": {"Ge": 49.0, "S": 36.0, "Sb": 15.0}, "method": "One cell of this glass, which learned potentials quenched from the melt and DFT then relaxed. One cell's values scatter about the glass's. The melts were cooled under a load, which was chosen to bring six trial glasses near their measured densities. So fast a quench leaves more disorder than a real glass has, and the composition may really crystallise or unmix. VASP then calculated the cells in r²SCAN+rVV10 at one k-point, without spin. A cell counts as relaxed if no force is over 0.15 eV/Å. A learned potential proposes how the ions follow a strain or a field, and directions in which it slides are pinned. That can leave one cell's modulus a fifth too high. The moduli are Voigt's averages, an upper bound. Neighbours are counted within 0.4 Å of the sum of their covalent radii but not across four-membered rings, and their means are over the atoms. The mean bond length averages each kind of bond's median. The formation energy is from the elements' crystals and molecules, whose runs had their own cutoff and k-meshes, with no correction. The electrons' responses are plain r²SCAN's. The spectrum is of independent electrons on a finer mesh, with the empty bands raised by HSE06's shift. Tauc's line is fitted where α is 100,000 to 400,000 per cm. The index is at 1550 nm, from that spectrum alone. The index leaves out the defects' absorption, below the Tauc gap or under 0.25 eV in r²SCAN. A nearly gapless cell's index can be a fifth from the others'.", "check_against_measurements": {"summary": "Against measurements on chalcogenide films and glasses, this method's mean error, and its root-mean-square error in a change, were: density 3% low and 4% (32 cases, and 1 with no value); Young's modulus 14% low and 20% (32 cases); index 7% high and 11% (18 cases); dielectric constant κ 4% high and 24% (8 cases, and 2 with no value); Tauc gap 22% low and 29% (27 cases). Over amorphous materials of all sorts, they were 1% high and 2% for 50 bond lengths, and 1% high and 13% for 53 coordination numbers. Between like materials the Tauc gap did no better than predicting no change. There were too few cases to judge dielectric constant κ. No formation energy or thermal conductivity was compared.", "properties": {"density": {"bar": "met", "least_change_taken_as_resolved": "10%"}, "Young's modulus": {"bar": "missed, with an error in a change of 20%, against a bar of 13% and 44% for predicting no change", "least_change_taken_as_resolved": "22%"}, "refractive index": {"bar": "missed, with an error in a change of 11%, against a bar of 3.5% and 22% for predicting no change", "least_change_taken_as_resolved": "13%"}, "mean bond length": {"bar": "missed, with an error in a change of 2.7% among films, against a bar of 2% and 22% for predicting no change", "least_change_taken_as_resolved": "4%"}, "mean coordination number": {"bar": "missed, with an error in a change of 13% (15% among films), against a bar of 10% and 69% for predicting no change", "least_change_taken_as_resolved": "17%"}}, "failed": {"Tauc gap, between like materials": "an error in a change of 29%, against a bar of 9% and 24% for predicting no change"}}, "atoms_in_the_cell": {"Ge": 48, "S": 35, "Sb": 14}, "density_g_per_cm3": 4.279, "youngs_modulus_gpa": 39.405, "mean_coordination": 3.113, "mean_bond_length_angstrom": 2.457, "formation_energy_ev_per_atom": -0.053, "refractive_index": 4.045, "tauc_gap_ev": 0.698, "bulk_modulus_gpa": 27.12, "shear_modulus_gpa": 15.664, "hse06_gap_between_levels_at_gamma_ev": 0.619, "failures": ["It gave no response to a field. Its gap in r²SCAN is under 0.25 eV, which is too narrow for a finite field."], "structure_from_the_learned_potential": {"cubic_cell_side_angstrom": 13.498, "positions_angstrom": {"Ge": [[10.505, 4.821, 3.62], [7.496, 10.902, 12.918], [13.147, 7.497, 12.676], [4.356, 13.083, 4.537], [5.953, 10.613, 4.994], [12.916, 0.092, 8.327], [5.387, 4.078, 0.894], [12.795, 7.623, 7.496], [8.941, 9.014, 0.124], [11.607, 12.278, 6.475], [9.545, 0.994, 11.172], [9.483, 12.49, 1.897], [9.601, 5.282, 0.452], [11.589, 12.049, 11.713], [2.517, 6.45, 1.033], [5.325, 10.75, 10.369], [1.513, 3.71, 8.072], [9.822, 3.36, 10.445], [2.29, 13.463, 1.351], [4.109, 1.597, 11.744], [11.615, 9.479, 12.381], [12.035, 5.397, 0.029], [8.514, 11.228, 8.093], [11.736, 8.926, 5.65], [6.509, 5.874, 5.091], [2.107, 2.339, 2.053], [3.875, 2.02, 3.768], [1.008, 7.291, 4.258], [8.313, 7.058, 1.495], [11.951, 3.79, 6.799], [0.635, 1.335, 12.364], [4.754, 7.822, 2.614], [0.873, 7.025, 10.574], [8.248, 4.467, 12.061], [9.3, 8.873, 5.217], [4.448, 2.879, 5.975], [9.472, 12.716, 5.201], [7.66, 11.676, 10.449], [1.979, 11.312, 3.333], [3.898, 4.445, 7.764], [12.745, 4.605, 2.313], [13.488, 4.88, 9.717], [2.149, 11.275, 11.857], [3.206, 3.279, 0.036], [2.682, 8.947, 3.506], [8.68, 6.796, 3.932], [1.839, 1.26, 8.332], [5.413, 6.406, 7.373]], "S": [[12.381, 7.738, 3.804], [0.535, 3.939, 6.007], [0.231, 12.746, 11.207], [8.923, 0.61, 3.6], [9.763, 8.45, 11.552], [8.953, 10.815, 4.03], [0.574, 12.058, 1.738], [3.291, 13.043, 12.897], [2.08, 1.99, 10.583], [2.133, 12.633, 5.14], [1.774, 4.923, 12.936], [8.084, 13.128, 6.947], [4.596, 5.939, 3.854], [11.76, 2.098, 8.277], [5.739, 2.572, 2.575], [10.86, 9.816, 0.986], [12.778, 10.849, 5.154], [7.346, 12.498, 0.938], [5.388, 10.104, 12.557], [13.485, 8.794, 9.336], [7.393, 0.361, 10.799], [1.124, 8.255, 0.689], [13.363, 2.401, 2.294], [1.335, 5.418, 2.999], [3.92, 9.31, 5.407], [10.666, 13.003, 9.849], [6.79, 3.007, 12.959], [6.411, 9.246, 3.159], [10.709, 10.661, 7.842], [9.489, 3.624, 1.98], [3.929, 12.11, 2.375], [3.404, 11.876, 9.959], [10.625, 0.14, 13.069], [10.52, 3.202, 5.218], [4.677, 5.485, 10.906]], "Sb": [[4.489, 8.589, 8.875], [2.279, 9.644, 7.342], [12.317, 3.467, 11.666], [11.274, 5.714, 8.507], [6.921, 6.572, 10.979], [4.393, 0.696, 7.554], [6.998, 3.216, 5.315], [7.844, 6.03, 8.32], [1.697, 6.861, 6.759], [7.881, 3.185, 8.159], [7.339, 9.133, 6.984], [5.306, 2.789, 9.321], [5.886, 6.705, 0.512], [3.394, 7.564, 11.352]]}}, "structure_relaxed_by_dft": {"cubic_cell_side_angstrom": 13.48, "positions_angstrom": {"Ge": [[10.434, 4.739, 3.63], [7.421, 10.865, 12.93], [13.166, 7.535, 12.726], [4.322, 13.111, 4.559], [6.181, 10.615, 4.995], [13.122, 0.018, 8.242], [5.423, 4.096, 0.866], [12.729, 7.635, 7.543], [8.936, 9.052, 0.196], [11.742, 12.41, 6.255], [9.542, 0.978, 11.22], [9.328, 12.521, 2.003], [9.583, 5.309, 0.439], [11.622, 12.068, 11.701], [2.491, 6.405, 1.078], [5.311, 10.748, 10.329], [1.575, 3.789, 8.059], [9.911, 3.316, 10.427], [2.242, 13.423, 1.375], [4.204, 1.569, 11.671], [11.64, 9.527, 12.422], [12.014, 5.457, 0.065], [8.636, 11.207, 8.138], [11.658, 8.925, 5.719], [6.414, 5.858, 5.004], [2.095, 2.359, 1.972], [3.807, 2.033, 3.715], [0.976, 7.268, 4.314], [8.307, 7.068, 1.531], [11.967, 3.649, 6.8], [0.727, 1.373, 12.373], [4.71, 7.816, 2.586], [0.811, 7.064, 10.561], [8.313, 4.449, 12.002], [9.249, 8.769, 5.26], [4.396, 2.894, 5.906], [9.403, 12.744, 5.263], [7.701, 11.647, 10.466], [1.909, 11.282, 3.367], [3.976, 4.476, 7.729], [12.681, 4.633, 2.338], [13.475, 4.874, 9.731], [2.032, 11.259, 11.833], [3.273, 3.295, 13.441], [2.611, 8.931, 3.494], [8.631, 6.716, 3.951], [1.878, 1.366, 8.315], [5.5, 6.422, 7.317]], "S": [[12.292, 7.567, 3.957], [0.55, 3.935, 5.992], [0.241, 12.809, 11.112], [8.491, 0.53, 3.687], [9.771, 8.488, 11.606], [8.791, 10.746, 4.158], [0.484, 12.044, 1.796], [3.194, 13.031, 12.87], [2.121, 2.058, 10.579], [2.06, 12.579, 5.185], [1.831, 4.97, 12.853], [8.044, 13.1, 7.062], [4.53, 5.838, 3.738], [11.837, 1.97, 8.302], [5.666, 2.469, 2.461], [10.848, 9.88, 1.046], [12.679, 10.761, 4.942], [7.223, 12.447, 0.984], [5.325, 10.054, 12.501], [13.283, 8.816, 9.432], [7.378, 0.356, 10.858], [1.166, 8.266, 0.752], [13.305, 2.442, 2.168], [1.283, 5.378, 3.042], [3.898, 9.292, 5.36], [10.581, 12.938, 9.888], [6.867, 3.009, 12.936], [6.434, 9.128, 3.182], [10.843, 10.783, 7.729], [9.449, 3.578, 1.922], [3.863, 12.08, 2.395], [3.381, 11.847, 9.954], [10.667, 0.132, 13.086], [10.55, 3.062, 5.173], [4.746, 5.528, 10.777]], "Sb": [[4.414, 8.612, 8.777], [2.299, 9.814, 7.225], [12.332, 3.489, 11.735], [11.251, 5.625, 8.462], [7.034, 6.567, 10.89], [4.393, 0.725, 7.521], [6.96, 3.223, 5.23], [7.962, 5.924, 8.221], [1.701, 6.981, 6.849], [7.948, 3.018, 7.985], [7.443, 9.053, 7.157], [5.398, 2.798, 9.269], [5.902, 6.749, 0.457], [3.371, 7.561, 11.263]]}}, "run_times": ["melt and quench on a learned NEP in LAMMPS, and an anneal on PET-MAD-S 1.6, 6 runs (97 to 103 atoms): 813 to 1,498 s each on 4 vCPUs (AMD EPYC, Intel Xeon).", "r²SCAN+rVV10 relaxation in VASP, 6 runs (97 to 103 atoms): 538 to 1,051 s each on 16 vCPUs (AMD EPYC).", "r²SCAN response to a field in VASP, with no result, 2 runs: 141 to 2,929 s each on 16 vCPUs (AMD EPYC, Intel Xeon).", "r²SCAN+rVV10 elastic constants in VASP, 6 runs (97 to 103 atoms): 567 to 1,402 s each on 16 vCPUs (AMD EPYC, Intel Xeon).", "HSE06 levels in VASP, 4 runs (97 to 103 atoms): 160 to 180 s each on 16 vCPUs (AMD EPYC).", "r²SCAN optical spectrum in VASP, 4 runs (97 to 103 atoms): 353 to 714 s each on 16 vCPUs (AMD EPYC, Intel Xeon).", "r²SCAN response to a field in VASP, 2 runs (103 atoms): 1,772 to 3,643 s each on 16 vCPUs (AMD EPYC, Intel Xeon).", "r²SCAN+rVV10 force constants in VASP, 2 runs (103 atoms): 674 to 685 s each on 16 vCPUs (AMD EPYC, Intel Xeon)."]}